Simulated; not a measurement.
{"formula": "Zr3Au2Zn7", "space_group": "R-3m", "property": "relaxed structure and formation energy", "method": {"name": "r²SCAN", "program": "dft", "known_error": "On alloys and other crystals with few anions or none in our tests, it missed measured formation enthalpies by 0.05 eV per atom and volumes by 1.5% on average. Its competing phases and elements may have used any of our builds. Put on one zero, their energies agreed within 0.13 meV per atom in nine of ten, but about one magnetic run in fifty ended in another state."}, "notes": ["A learned potential took the relaxation's first steps, and DFT finished it. No distortion of lower symmetry was looked for, except any that an order of spins or orbitals brings, so the crystal may be unstable against one.", "The values with spin–orbit coupling rest on a further run, with no atom moved and the spins started along c. All the others leave it out.", "The hull is built from a list of measured and predicted phases of these elements, in the same method. Most of those were relaxed by a learned potential and then loosely by DFT, which in a few left the potential's cell as it was.", "In our tests the cohesive energies of 22 transition metals missed by 0.4 eV per atom on average, and a compound carries its elements' errors in proportion.", "The states at the Fermi level are averaged over about 0.1 eV.", "A label such as Zr1 counts that element's sites, in the structure's order.", "The formation energy is relative to ω-Zr (lower in r²SCAN than its usual form), fcc Au and hcp Zn.", "Our list of phases has no other structure of this formula, so none was compared.", "r²SCAN can give a metal moments that are too large, or that the real one lacks, and can choose the wrong order."], "values": {"formation_energy_eV_per_atom": -0.36, "energy_above_hull_meV_per_atom": 34, "cohesive_energy_eV_per_atom": 3.21, "band_gap_eV": 0.0, "states_at_fermi_level_per_eV_per_atom": 0.52, "unenhanced_sommerfeld_coefficient_mJ_per_K2_per_mol_of_atoms": 1.22, "density_g_per_cm3": 9.36, "volume_Å3_per_atom": 16.63, "magnetic_order": "ferromagnetic", "kind_of_order_is_decided_in_this_method": true, "net_moment_μB_per_formula_unit": 2.35, "formation_energy_with_spin_orbit_eV_per_atom": -0.37, "band_gap_with_spin_orbit_eV": 0.0, "states_at_fermi_level_with_spin_orbit_per_eV_per_atom": 0.51, "dimensions_of_bonding": 3, "is_polar": false, "nearest_neighbours_Å": {"Zn–Zn": 2.54, "Au–Zn": 2.65, "Zr–Zn": 2.99, "Zr–Au": 3.0}, "neighbours": {"Zr1": "6 Au at 3.00 Å, 12 Zn at 3.41 Å and 2 Zr at 3.72 Å", "Zr2": "12 Zn (3 at 2.99, 6 at 3.00 and 3 at 3.05 Å) and 4 Zr (3 at 3.19 and 1 at 3.72 Å)", "Au": "6 Zn (3 at 2.65 and 3 at 2.70 Å), 3 Zr at 3.00 Å and 3 Au at 3.00 Å", "Zn1": "6 Zn at 2.56 Å and 6 Zr at 3.05 Å [icosahedron]", "Zn2": "5 Zn (2 at 2.54, 1 at 2.56 and 2 at 2.65 Å), 2 Au at 2.65 and 2.70 Å and 5 Zr (1 at 2.99, 2 at 3.00 and 2 at 3.41 Å) [icosahedron]"}, "lowest_mixture_of_other_formulas": [{"formula": "ZrAuZn", "space_group": "P6_3/mmc", "share_of_atoms": 0.477, "formation_energy_eV_per_atom": -0.536, "structure_is_from": "Alexandria"}, {"formula": "ZrZn4", "space_group": "Fm-3m", "share_of_atoms": 0.379, "formation_energy_eV_per_atom": -0.284, "structure_is_by_analogy": true}, {"formula": "Zr2AuZn16", "space_group": "R3m", "share_of_atoms": 0.144, "formation_energy_eV_per_atom": -0.216, "structure_is_from": "Alexandria"}], "energy_above_that_mixture_meV_per_atom": 34}, "structure": {"cell": {"a": 5.194, "c": 25.62}, "sites": [["Zr", "3a", 0, 0, 0], ["Zr", "6c", 0, 0, 0.1453], ["Au", "6c", 0, 0, 0.3353], ["Zn", "3b", 0, 0, 0.5], ["Zn", "18h", 0.1633, 0.8367, 0.2469]], "relaxed_in": "r²SCAN", "before_relaxation": {"source": "a calculated one from the Alexandria database", "space_group": "R-3m", "cell": {"a": 5.241, "c": 25.922}, "sites": [["Zr", "3a", 0, 0, 0], ["Zr", "6c", 0, 0, 0.1451], ["Au", "6c", 0, 0, 0.3355], ["Zn", "3b", 0, 0, 0.5], ["Zn", "18h", 0.1629, 0.8371, 0.2463]]}}, "run_times": {"relaxation_and_ground_state": ["The learned potential PET-MAD, first guess at the structure, which DFT may not use (12 atoms): 12 s on 4 vCPUs (Intel Xeon).", "r²SCAN single point, 5 runs (12 atoms): from 13 s (49 k-points, spin-polarised) to 28 s (200 k-points, spin-polarised, light settings) on 4 vCPUs (Intel Xeon), summing to 93 s.", "r²SCAN single point, 10 runs (spin-polarised): from 14 s (24 atoms, 100 k-points, light settings) to 2.8 min (48 atoms, 256 k-points) on 16 vCPUs, summing to 7.3 min.", "r²SCAN relaxation, 3 runs (spin-polarised): from 7 s (12 atoms, 196 k-points, 5 steps) to 99 s (48 atoms, 60 k-points, 7 steps) on 16 vCPUs (AMD EPYC), summing to 3.0 min.", "r²SCAN single point (12 atoms, 196 k-points, spin-polarised, light settings): 82 s on 4 vCPUs (Intel Xeon).", "r²SCAN single point (24 atoms, 98 k-points, spin-polarised, light settings): 16 s on 16 vCPUs (AMD EPYC).", "r²SCAN single point with band energies (12 atoms, 1,024 k-points, bands at 150 k-points, spin-polarised): 50 s on 16 vCPUs (Intel Xeon).", "r²SCAN single point with density of states (12 atoms, 108 k-points, 864-point k-mesh for the density of states, spin-polarised): 20 s on 16 vCPUs (Intel Xeon).", "r²SCAN+SOC single point with density of states (12 atoms, 108 k-points, 864-point k-mesh for the density of states): 48 s on 16 vCPUs (Intel Xeon).", "Together these used 3.5 vCPU-hours."]}}